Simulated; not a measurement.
{"material": "amorphous Al₀.₇Nb₀.₃O₁.₈ on Ga₂AsSb", "family": "amorphous insulators on silicon, germanium and other cubic channels", "design": {"channel": "Ga2AsSb", "host": "Al", "guest": "Nb", "share": 0.3, "nitrogen": 0}, "what": "one periodic stack of amorphous Al₀.₇Nb₀.₃O₁.₈ and Ga₂AsSb(001), with two interfaces", "formula": "Al39Ga48Nb17As20O113Sb20", "method": "A stack is periodic, with two abrupt interfaces on Ga₂AsSb(001), and has no native oxide, interlayer, hydrogen or fixed charge. Both of the channel's faces end in Ga. The insulator has just enough extra anions to take the electrons of the faces' cut bonds. The channel is an unstrained, ordered cell of eight atoms, and not a random alloy. The insulator was melted and quenched between the faces by the learned potential PET-MAD, with every mass set to 25 u, under restraints that keep the channel whole, its back bonds free of anions, the anions apart and the film unpolarised. Then r²SCAN relaxed it for up to about eight steps at one k-point, with the channel's inner planes held, and lined up the two sides by the potentials at their atoms. The insulator's edges are medians over 6 cells of the glass alone, which PET-MAD quenched and r²SCAN relaxed. They are from PBE0 with 1/ε∞ of exact exchange, in one snapshot of PET-MAD's zero-point and 300 K vibrations. The channel's edges are HSE06's at r²SCAN's lattice, with the valence edge raised as spin–orbit coupling raises r²SCAN's. The code is our DFT code, but for the channel's lattice and spin–orbit shift and the glass's ε∞, which are VASP's.", "check_against_measurements": {"summary": "This method failed its check, against internal photoemission from one group on 12 channels and photoemission from seven groups on silicon. Between channels, a change in the insulator's conduction edge over the channel's valence edge was 0.68 eV off (root mean square), where 0.5 was allowed and predicting no change gives 0.70. A change of insulator was 0.69 eV off for electrons, against 0.64, and 0.87 for holes, against 0.92. Without silica, both were about twice as far off as predicting no change. Against internal photoemission, the conduction edges of insulators other than silica lay 0.5 eV too low on silicon, on average, and 0.5 eV too high on germanium. Barriers for holes were 0.7 eV too high on average, and Al₂O₃'s and HfO₂'s on silicon 0.9 to 2.3 eV too high. Nine of the alloy channels weren't compared, SiGe among them. The channel's gap, which the barrier for electrons subtracts, is unchecked, as are the density, the permittivity and the bonds.", "properties": {}}, "caveats": ["The potential feels no long-range field, and it sets where the ions near the interface end up, and so the interface's dipole. Melting eight pairs again in r²SCAN moved their mean barriers by up to 0.7 eV, and the standard errors leave that out.", "A stack has a gap if r²SCAN gives it over 0.3 eV at its one k-point. The others are averaged in, and the mean is unsound if they are the majority.", "By our own rule, a cell is partly crystallised if its cations' strongest Bragg peak is over half a perfect crystal's. Glassy ones have 0.15 to 0.4 of it, and some lie between.", "The hybrid's gaps of these glasses can miss those of real films by about 2 eV either way. Silica's is 9.9 eV against a measured 8.9 (Afanas'ev and Stesmans, 2000)."], "this_stack": {"electron_barrier_ev": 1.545, "hole_barrier_ev": 4.045, "r2scan_gap_at_one_k_point_ev": 0.981}, "mean_of_all_stacks": {"electron_barrier_ev": 1.776, "hole_barrier_ev": 3.812, "percent_with_a_gap": 100.0}, "partly_crystallised": false, "strongest_bragg_peak_of_the_cations": 0.193, "mean_atom_of_the_channel_faces": {"bonds_to_insulator_anions": 2.188, "bonds_to_insulator_cations": 0.375, "bonds_along_the_face": 0.0, "share_with_under_four_bonds": 0.0}, "largest_force_left_ev_angstrom": 0.078, "quench_ps": 13.8, "structure_from_learned_potential": {"lattice_angstrom": [[11.814, 0.0, 0.0], [0.0, 11.814, 0.0], [0.0, 0.0, 33.058]], "sites_fractional": [["Ga", 0.9899, 0.9904, 0.4359], ["Ga", 0.2488, 0.2773, 0.4409], ["Ga", 0.9635, 0.4837, 0.4581], ["Ga", 0.2724, 0.8093, 0.4426], ["Ga", 0.4759, 0.9967, 0.4449], ["Ga", 0.757, 0.2623, 0.4635], ["Ga", 0.4888, 0.4682, 0.4535], ["Ga", 0.7778, 0.7999, 0.4494], ["As", 0.1072, 0.385, 0.4044], ["Sb", 0.3652, 0.1313, 0.3964], ["As", 0.1238, 0.8774, 0.3956], ["Sb", 0.3722, 0.625, 0.4096], ["As", 0.6295, 0.3728, 0.4072], ["Sb", 0.8625, 0.1403, 0.4019], ["As", 0.6248, 0.8853, 0.4056], ["Sb", 0.873, 0.6323, 0.4058], ["Ga", 0.0091, 0.2497, 0.3583], ["Ga", 0.2373, 0.0019, 0.3539], ["Ga", 0.009, 0.7439, 0.3565], ["Ga", 0.2395, 0.5033, 0.3605], ["Ga", 0.5149, 0.2538, 0.3586], ["Ga", 0.7398, 0.0046, 0.3585], ["Ga", 0.5094, 0.747, 0.3616], ["Ga", 0.7382, 0.5013, 0.3602], ["As", 0.125, 0.125, 0.3127], ["Sb", 0.375, 0.375, 0.3127], ["As", 0.125, 0.625, 0.3127], ["Sb", 0.375, 0.875, 0.3127], ["As", 0.625, 0.125, 0.3127], ["Sb", 0.875, 0.375, 0.3127], ["As", 0.625, 0.625, 0.3127], ["Sb", 0.875, 0.875, 0.3127], ["Ga", 0.0087, 0.0, 0.268], ["Ga", 0.2413, 0.25, 0.268], ["Ga", 0.0087, 0.5, 0.268], ["Ga", 0.2413, 0.75, 0.268], ["Ga", 0.5087, 0.0, 0.268], ["Ga", 0.7413, 0.25, 0.268], ["Ga", 0.5087, 0.5, 0.268], ["Ga", 0.7413, 0.75, 0.268], ["As", 0.125, 0.375, 0.2234], ["Sb", 0.375, 0.125, 0.2234], ["As", 0.125, 0.875, 0.2234], ["Sb", 0.375, 0.625, 0.2234], ["As", 0.625, 0.375, 0.2234], ["Sb", 0.875, 0.125, 0.2234], ["As", 0.625, 0.875, 0.2234], ["Sb", 0.875, 0.625, 0.2234], ["Ga", 0.0087, 0.25, 0.1787], ["Ga", 0.2413, 0.0, 0.1787], ["Ga", 0.0087, 0.75, 0.1787], ["Ga", 0.2413, 0.5, 0.1787], ["Ga", 0.5087, 0.25, 0.1787], ["Ga", 0.7413, 0.0, 0.1787], ["Ga", 0.5087, 0.75, 0.1787], ["Ga", 0.7413, 0.5, 0.1787], ["As", 0.125, 0.125, 0.134], ["Sb", 0.375, 0.375, 0.134], ["As", 0.125, 0.625, 0.134], ["Sb", 0.375, 0.875, 0.134], ["As", 0.625, 0.125, 0.134], ["Sb", 0.875, 0.375, 0.134], ["As", 0.625, 0.625, 0.134], ["Sb", 0.875, 0.875, 0.134], ["Ga", 0.0223, 0.9925, 0.0906], ["Ga", 0.2412, 0.2439, 0.0901], ["Ga", 0.9996, 0.5136, 0.0892], ["Ga", 0.2433, 0.7443, 0.0889], ["Ga", 0.5069, 0.0048, 0.0874], ["Ga", 0.7353, 0.2493, 0.0901], ["Ga", 0.5084, 0.501, 0.0892], ["Ga", 0.7409, 0.75, 0.0906], ["As", 0.1262, 0.379, 0.0518], ["Sb", 0.3554, 0.1115, 0.0393], ["As", 0.1347, 0.8696, 0.0454], ["Sb", 0.3802, 0.6216, 0.0411], ["As", 0.5998, 0.3584, 0.0451], ["Sb", 0.887, 0.1285, 0.0522], ["As", 0.637, 0.8829, 0.046], ["Sb", 0.853, 0.6219, 0.0429], ["Ga", 0.9789, 0.2907, 0.0113], ["Ga", 0.2656, 0.9579, 0.9877], ["Ga", 0.984, 0.7704, 0.0078], ["Ga", 0.2531, 0.4684, 0.0041], ["Ga", 0.4481, 0.2651, 0.9948], ["Ga", 0.7846, 0.9903, 0.0051], ["Ga", 0.5077, 0.7735, 0.0038], ["Ga", 0.7252, 0.4541, 0.9997], ["Al", 0.6026, 0.1708, 0.5214], ["Al", 0.8204, 0.7638, 0.8712], ["Nb", 0.7632, 0.5416, 0.7689], ["O", 0.1184, 0.8774, 0.7807], ["O", 0.574, 0.3156, 0.6918], ["O", 0.3732, 0.5773, 0.8344], ["Al", 0.177, 0.2075, 0.6756], ["O", 0.7409, 0.3335, 0.8401], ["O", 0.5722, 0.6722, 0.6242], ["O", 0.463, 0.6302, 0.725], ["O", 0.917, 0.2685, 0.8731], ["O", 0.306, 0.258, 0.6897], ["O", 0.9395, 0.7062, 0.8515], ["Al", 0.839, 0.0131, 0.5102], ["Al", 0.0607, 0.5876, 0.9367], ["O", 0.0142, 0.3794, 0.5533], ["Al", 0.4599, 0.2768, 0.7785], ["Al", 0.8899, 0.353, 0.8251], ["O", 0.8757, 0.8477, 0.7026], ["Al", 0.7643, 0.3857, 0.6163], ["Al", 0.0761, 0.7358, 0.8619], ["O", 0.9453, 0.5079, 0.9224], ["O", 0.9807, 0.0755, 0.9147], ["Nb", 0.0003, 0.9031, 0.746], ["O", 0.7598, 0.7584, 0.6356], ["O", 0.7408, 0.7219, 0.4961], ["Al", 0.8831, 0.3958, 0.5294], ["O", 0.2202, 0.8132, 0.6242], ["O", 0.409, 0.3941, 0.7474], ["O", 0.6456, 0.5757, 0.8153], ["Nb", 0.2942, 0.18, 0.845], ["O", 0.3697, 0.5929, 0.6075], ["O", 0.6093, 0.9267, 0.6178], ["Nb", 0.1973, 0.7256, 0.7714], ["Al", 0.5951, 0.0609, 0.7345], ["O", 0.536, 0.2025, 0.9544], ["O", 0.5807, 0.1993, 0.7585], ["O", 0.1691, 0.7873, 0.4842], ["O", 0.6156, 0.0807, 0.5659], ["Nb", 0.363, 0.5214, 0.7175], ["O", 0.9868, 0.0563, 0.7447], ["O", 0.0985, 0.8858, 0.694], ["O", 0.6779, 0.4972, 0.6322], ["O", 0.4147, 0.6275, 0.9235], ["Nb", 0.6019, 0.7306, 0.8272], ["Nb", 0.9828, 0.9275, 0.93], ["Al", 0.7711, 0.9613, 0.8051], ["O", 0.6335, 0.8134, 0.703], ["O", 0.6956, 0.9684, 0.7585], ["Al", 0.7753, 0.1969, 0.861], ["O", 0.8749, 0.4925, 0.8032], ["O", 0.54, 0.9801, 0.9018], ["O", 0.4114, 0.1917, 0.8817], ["O", 0.0381, 0.4809, 0.6994], ["O", 0.0847, 0.8694, 0.8857], ["Al", 0.8332, 0.6485, 0.5342], ["O", 0.6453, 0.5553, 0.9656], ["Al", 0.0087, 0.3635, 0.6728], ["Al", 0.8888, 0.3948, 0.9464], ["Al", 0.5143, 0.5325, 0.6234], ["O", 0.9055, 0.4143, 0.6366], ["Al", 0.0256, 0.2179, 0.9077], ["O", 0.6515, 0.408, 0.7761], ["O", 0.7809, 0.929, 0.5518], ["O", 0.1882, 0.6756, 0.5608], ["Nb", 0.2317, 0.6407, 0.6163], ["O", 0.7087, 0.6765, 0.8881], ["O", 0.1463, 0.9506, 0.951], ["O", 0.474, 0.9759, 0.7351], ["O", 0.7595, 0.6949, 0.7581], ["Al", 0.9679, 0.5517, 0.6214], ["O", 0.3786, 0.8955, 0.4656], ["Al", 0.6191, 0.4254, 0.8338], ["O", 0.3182, 0.7989, 0.7485], ["Al", 0.7535, 0.8346, 0.7348], ["O", 0.5809, 0.4861, 0.8838], ["Al", 0.6077, 0.688, 0.5186], ["Nb", 0.4665, 0.8242, 0.723], ["O", 0.8112, 0.2236, 0.7221], ["O", 0.4829, 0.362, 0.8242], ["O", 0.8858, 0.4191, 0.0012], ["O", 0.502, 0.7529, 0.8702], ["O", 0.1122, 0.5201, 0.6101], ["O", 0.163, 0.4873, 0.9574], ["Al", 0.893, 0.791, 0.6537], ["O", 0.304, 0.4619, 0.8912], ["O", 0.562, 0.7725, 0.9497], ["O", 0.3318, 0.3558, 0.9718], ["O", 0.5654, 0.8163, 0.5383], ["O", 0.4645, 0.2362, 0.5407], ["Al", 0.5991, 0.8037, 0.6488], ["O", 0.8086, 0.053, 0.6228], ["O", 0.1673, 0.2628, 0.9055], ["O", 0.5582, 0.5452, 0.4995], ["Al", 0.2371, 0.378, 0.9278], ["O", 0.3414, 0.9938, 0.9294], ["O", 0.6849, 0.6059, 0.5554], ["O", 0.3754, 0.1628, 0.7972], ["O", 0.2518, 0.328, 0.83], ["O", 0.032, 0.7205, 0.9584], ["Nb", 0.0988, 0.6809, 0.5144], ["Al", 0.6307, 0.4485, 0.5377], ["Nb", 0.1405, 0.3315, 0.5824], ["O", 0.1386, 0.1826, 0.5644], ["O", 0.4614, 0.2408, 0.6241], ["O", 0.767, 0.3923, 0.5626], ["O", 0.8742, 0.8774, 0.7794], ["O", 0.7421, 0.125, 0.4981], ["O", 0.4291, 0.461, 0.6644], ["O", 0.5247, 0.4396, 0.5781], ["Al", 0.2168, 0.9442, 0.9001], ["O", 0.982, 0.2785, 0.9542], ["Al", 0.082, 0.6164, 0.6963], ["O", 0.9502, 0.272, 0.7886], ["Al", 0.4331, 0.3195, 0.5815], ["Al", 0.4342, 0.3051, 0.6697], ["O", 0.9581, 0.734, 0.5291], ["O", 0.2141, 0.0506, 0.8612], ["Nb", 0.5885, 0.6101, 0.918], ["O", 0.3044, 0.8129, 0.8929], ["Al", 0.9504, 0.2018, 0.7437], ["O", 0.0721, 0.0583, 0.4742], ["Al", 0.8873, 0.9848, 0.5852], ["O", 0.7244, 0.838, 0.835], ["O", 0.5365, 0.7841, 0.7828], ["O", 0.956, 0.0528, 0.5438], ["Al", 0.7169, 0.6304, 0.6097], ["Al", 0.3919, 0.2174, 0.4961], ["O", 0.9897, 0.6722, 0.6558], ["O", 0.7455, 0.3477, 0.9507], ["O", 0.872, 0.5284, 0.5067], ["O", 0.247, 0.5761, 0.7547], ["O", 0.8938, 0.333, 0.4806], ["O", 0.7098, 0.2524, 0.6268], ["O", 0.7751, 0.4615, 0.7197], ["O", 0.3887, 0.856, 0.9801], ["Al", 0.6884, 0.2116, 0.9484], ["O", 0.045, 0.2426, 0.7034], ["O", 0.2411, 0.1976, 0.4936], ["Nb", 0.1256, 0.9252, 0.6433], ["O", 0.5015, 0.1138, 0.4835], ["O", 0.0633, 0.7066, 0.7386], ["O", 0.627, 0.0837, 0.6825], ["O", 0.8659, 0.6088, 0.5893], ["O", 0.7439, 0.0923, 0.9687], ["O", 0.2255, 0.6148, 0.676], ["O", 0.1479, 0.6349, 0.8952], ["O", 0.3852, 0.3462, 0.4669], ["O", 0.9128, 0.9069, 0.985], ["O", 0.1922, 0.7119, 0.8283], ["O", 0.4477, 0.8196, 0.6692], ["O", 0.2899, 0.3687, 0.575], ["Al", 0.3559, 0.4283, 0.842], ["Al", 0.5249, 0.1284, 0.906], ["Nb", 0.3113, 0.6397, 0.8811], ["O", 0.6434, 0.3177, 0.5051], ["Nb", 0.4465, 0.8663, 0.9206], ["Nb", 0.6877, 0.3189, 0.7279], ["O", 0.7901, 0.0801, 0.8317], ["O", 0.172, 0.0734, 0.6507], ["O", 0.6662, 0.1786, 0.8962], ["O", 0.8569, 0.8684, 0.9055], ["Al", 0.1123, 0.1247, 0.5163], ["O", 0.8707, 0.9204, 0.4689], ["Al", 0.6301, 0.925, 0.5644], ["O", 0.1152, 0.3038, 0.6384], ["O", 0.0914, 0.5465, 0.4855], ["O", 0.9723, 0.8969, 0.6201], ["Nb", 0.6608, 0.1034, 0.6279]]}, "structure_after_r2scan": {"lattice_angstrom": [[11.814, 0.0, 0.0], [0.0, 11.814, 0.0], [0.0, 0.0, 33.058]], "sites_fractional": [["Ga", 0.9913, 0.9837, 0.4381], ["Ga", 0.2678, 0.2833, 0.4327], ["Ga", 0.9619, 0.4762, 0.4563], ["Ga", 0.2761, 0.8074, 0.4419], ["Ga", 0.4807, 0.9934, 0.4417], ["Ga", 0.7673, 0.2467, 0.4639], ["Ga", 0.5008, 0.4696, 0.4489], ["Ga", 0.7808, 0.7939, 0.449], ["As", 0.1113, 0.3849, 0.4032], ["Sb", 0.3758, 0.1291, 0.392], ["As", 0.1255, 0.8766, 0.3963], ["Sb", 0.3761, 0.6254, 0.4092], ["As", 0.6393, 0.3711, 0.4053], ["Sb", 0.8669, 0.1334, 0.4023], ["As", 0.6281, 0.8807, 0.405], ["Sb", 0.8755, 0.6288, 0.4054], ["Ga", 0.01, 0.2497, 0.3579], ["Ga", 0.2366, 0.0015, 0.3536], ["Ga", 0.0094, 0.7435, 0.3566], ["Ga", 0.2413, 0.5056, 0.3596], ["Ga", 0.5217, 0.2595, 0.3566], ["Ga", 0.7395, 0.0035, 0.3579], ["Ga", 0.5104, 0.7463, 0.3605], ["Ga", 0.7396, 0.5029, 0.359], ["As", 0.125, 0.125, 0.3127], ["Sb", 0.375, 0.375, 0.3127], ["As", 0.125, 0.625, 0.3127], ["Sb", 0.375, 0.875, 0.3127], ["As", 0.625, 0.125, 0.3127], ["Sb", 0.875, 0.375, 0.3127], ["As", 0.625, 0.625, 0.3127], ["Sb", 0.875, 0.875, 0.3127], ["Ga", 0.0087, 0.0, 0.268], ["Ga", 0.2413, 0.25, 0.268], ["Ga", 0.0087, 0.5, 0.268], ["Ga", 0.2413, 0.75, 0.268], ["Ga", 0.5087, 0.0, 0.268], ["Ga", 0.7413, 0.25, 0.268], ["Ga", 0.5087, 0.5, 0.268], ["Ga", 0.7413, 0.75, 0.268], ["As", 0.125, 0.375, 0.2234], ["Sb", 0.375, 0.125, 0.2234], ["As", 0.125, 0.875, 0.2234], ["Sb", 0.375, 0.625, 0.2234], ["As", 0.625, 0.375, 0.2234], ["Sb", 0.875, 0.125, 0.2234], ["As", 0.625, 0.875, 0.2234], ["Sb", 0.875, 0.625, 0.2234], ["Ga", 0.0087, 0.25, 0.1787], ["Ga", 0.2413, 0.0, 0.1787], ["Ga", 0.0087, 0.75, 0.1787], ["Ga", 0.2413, 0.5, 0.1787], ["Ga", 0.5087, 0.25, 0.1787], ["Ga", 0.7413, 0.0, 0.1787], ["Ga", 0.5087, 0.75, 0.1787], ["Ga", 0.7413, 0.5, 0.1787], ["As", 0.125, 0.125, 0.134], ["Sb", 0.375, 0.375, 0.134], ["As", 0.125, 0.625, 0.134], ["Sb", 0.375, 0.875, 0.134], ["As", 0.625, 0.125, 0.134], ["Sb", 0.875, 0.375, 0.134], ["As", 0.625, 0.625, 0.134], ["Sb", 0.875, 0.875, 0.134], ["Ga", 0.0205, 0.9942, 0.0907], ["Ga", 0.2417, 0.2424, 0.09], ["Ga", 0.9992, 0.5125, 0.0889], ["Ga", 0.2476, 0.7392, 0.0893], ["Ga", 0.5079, 0.0048, 0.0872], ["Ga", 0.7364, 0.2471, 0.0896], ["Ga", 0.5091, 0.4992, 0.0883], ["Ga", 0.7401, 0.7504, 0.0899], ["As", 0.1246, 0.376, 0.0506], ["Sb", 0.3524, 0.1062, 0.0397], ["As", 0.128, 0.8586, 0.0463], ["Sb", 0.3797, 0.6186, 0.0389], ["As", 0.5968, 0.3508, 0.0438], ["Sb", 0.8866, 0.1264, 0.05], ["As", 0.6369, 0.884, 0.0441], ["Sb", 0.8491, 0.6181, 0.0421], ["Ga", 0.98, 0.2864, 0.0087], ["Ga", 0.2574, 0.941, 0.9939], ["Ga", 0.9792, 0.7631, 0.0059], ["Ga", 0.2525, 0.4629, 0.0025], ["Ga", 0.4443, 0.2563, 0.9938], ["Ga", 0.7861, 0.9898, 0.0018], ["Ga", 0.5038, 0.7757, 0.0026], ["Ga", 0.7269, 0.4452, 1.0], ["Al", 0.6099, 0.1585, 0.5203], ["Al", 0.8254, 0.757, 0.8707], ["Nb", 0.7656, 0.5239, 0.767], ["O", 0.1194, 0.8612, 0.7786], ["O", 0.5778, 0.3046, 0.6888], ["O", 0.3745, 0.5719, 0.8332], ["Al", 0.1756, 0.1892, 0.672], ["O", 0.7374, 0.3202, 0.8381], ["O", 0.573, 0.6568, 0.6232], ["O", 0.4619, 0.6133, 0.7223], ["O", 0.9133, 0.2533, 0.8706], ["O", 0.3069, 0.2388, 0.6843], ["O", 0.9445, 0.7006, 0.8501], ["Al", 0.8412, 0.9975, 0.514], ["Al", 0.0591, 0.5801, 0.9355], ["O", 0.0182, 0.3822, 0.5523], ["Al", 0.4582, 0.2669, 0.7767], ["Al", 0.8869, 0.334, 0.823], ["O", 0.8766, 0.8291, 0.7022], ["Al", 0.7655, 0.3688, 0.6146], ["Al", 0.0806, 0.7306, 0.8618], ["O", 0.9435, 0.5007, 0.9208], ["O", 0.9917, 0.0663, 0.9143], ["Nb", 0.0006, 0.8867, 0.7443], ["O", 0.7589, 0.7436, 0.6349], ["O", 0.7404, 0.7133, 0.4948], ["Al", 0.8869, 0.3887, 0.528], ["O", 0.2154, 0.7956, 0.6226], ["O", 0.4076, 0.3772, 0.7429], ["O", 0.6512, 0.5618, 0.8138], ["Nb", 0.2918, 0.178, 0.843], ["O", 0.373, 0.5813, 0.6051], ["O", 0.5973, 0.9102, 0.6163], ["Nb", 0.1981, 0.7085, 0.7707], ["Al", 0.5912, 0.0471, 0.7332], ["O", 0.5263, 0.1853, 0.9535], ["O", 0.578, 0.1868, 0.7564], ["O", 0.1728, 0.7812, 0.4834], ["O", 0.6099, 0.0652, 0.5645], ["Nb", 0.3608, 0.5062, 0.7143], ["O", 0.9878, 0.0396, 0.7426], ["O", 0.0979, 0.8734, 0.6919], ["O", 0.68, 0.4818, 0.63], ["O", 0.4175, 0.6199, 0.9225], ["Nb", 0.6091, 0.716, 0.8265], ["Nb", 0.9933, 0.9188, 0.9294], ["Al", 0.7705, 0.9507, 0.8032], ["O", 0.634, 0.7989, 0.7021], ["O", 0.6952, 0.9562, 0.7563], ["Al", 0.7635, 0.1837, 0.8604], ["O", 0.876, 0.4751, 0.8016], ["O", 0.5627, 0.9605, 0.9004], ["O", 0.4118, 0.1917, 0.8775], ["O", 0.046, 0.46, 0.6986], ["O", 0.0954, 0.8637, 0.885], ["Al", 0.8337, 0.6405, 0.5325], ["O", 0.6503, 0.5433, 0.9632], ["Al", 0.0099, 0.3468, 0.6707], ["Al", 0.8844, 0.3859, 0.944], ["Al", 0.5167, 0.5174, 0.6214], ["O", 0.9068, 0.3999, 0.635], ["Al", 0.0256, 0.2104, 0.9056], ["O", 0.6519, 0.3953, 0.7733], ["O", 0.7691, 0.9046, 0.5523], ["O", 0.19, 0.6551, 0.5589], ["Nb", 0.2344, 0.6268, 0.6142], ["O", 0.7123, 0.6693, 0.8863], ["O", 0.1662, 0.9483, 0.9486], ["O", 0.4719, 0.9595, 0.7351], ["O", 0.7633, 0.677, 0.7553], ["Al", 0.9693, 0.5361, 0.6192], ["O", 0.3737, 0.9049, 0.4639], ["Al", 0.6183, 0.4147, 0.8328], ["O", 0.3201, 0.7807, 0.7484], ["Al", 0.754, 0.8193, 0.7344], ["O", 0.5804, 0.4804, 0.8818], ["Al", 0.6082, 0.6765, 0.517], ["Nb", 0.468, 0.8079, 0.723], ["O", 0.8085, 0.2021, 0.7188], ["O", 0.4817, 0.3575, 0.8208], ["O", 0.8838, 0.4112, 0.9983], ["O", 0.5072, 0.7405, 0.8687], ["O", 0.115, 0.5051, 0.6098], ["O", 0.1611, 0.4803, 0.9558], ["Al", 0.8927, 0.7694, 0.6541], ["O", 0.3044, 0.4559, 0.8897], ["O", 0.5652, 0.7614, 0.9495], ["O", 0.3298, 0.3495, 0.9701], ["O", 0.5549, 0.8018, 0.5355], ["O", 0.4697, 0.2287, 0.5369], ["Al", 0.598, 0.7883, 0.648], ["O", 0.7928, 0.0253, 0.6262], ["O", 0.1669, 0.2581, 0.902], ["O", 0.5643, 0.5349, 0.4973], ["Al", 0.2359, 0.3716, 0.9262], ["O", 0.3696, 0.0017, 0.9166], ["O", 0.6868, 0.5968, 0.5542], ["O", 0.3705, 0.1564, 0.7945], ["O", 0.251, 0.3266, 0.8268], ["O", 0.0321, 0.7158, 0.9564], ["Nb", 0.101, 0.6727, 0.5123], ["Al", 0.6356, 0.4373, 0.5353], ["Nb", 0.143, 0.3272, 0.5805], ["O", 0.1445, 0.1858, 0.5559], ["O", 0.4693, 0.2266, 0.6211], ["O", 0.7705, 0.382, 0.5611], ["O", 0.8722, 0.8642, 0.7775], ["O", 0.7491, 0.1125, 0.4998], ["O", 0.4295, 0.4446, 0.661], ["O", 0.5283, 0.4274, 0.5756], ["Al", 0.2298, 0.9437, 0.8978], ["O", 0.9828, 0.2732, 0.9515], ["Al", 0.0854, 0.597, 0.6954], ["O", 0.9444, 0.2573, 0.7846], ["Al", 0.437, 0.3071, 0.5788], ["Al", 0.4371, 0.2894, 0.6671], ["O", 0.9598, 0.7236, 0.5271], ["O", 0.2125, 0.0481, 0.8586], ["Nb", 0.592, 0.6018, 0.9174], ["O", 0.3124, 0.8087, 0.8909], ["Al", 0.948, 0.184, 0.7405], ["O", 0.0608, 0.0581, 0.4787], ["Al", 0.8709, 0.9576, 0.5885], ["O", 0.7281, 0.8268, 0.8333], ["O", 0.5451, 0.767, 0.7813], ["O", 0.9414, 0.0303, 0.5515], ["Al", 0.7185, 0.6164, 0.6084], ["Al", 0.4123, 0.2186, 0.4892], ["O", 0.9891, 0.651, 0.6557], ["O", 0.7424, 0.3345, 0.9478], ["O", 0.8684, 0.5196, 0.5046], ["O", 0.247, 0.5609, 0.7526], ["O", 0.9015, 0.3251, 0.4795], ["O", 0.7132, 0.2336, 0.6233], ["O", 0.7805, 0.4408, 0.7179], ["O", 0.3902, 0.8622, 0.9755], ["Al", 0.6771, 0.2008, 0.9444], ["O", 0.0435, 0.2233, 0.7001], ["O", 0.264, 0.1932, 0.4844], ["Nb", 0.1204, 0.9091, 0.6406], ["O", 0.5164, 0.1113, 0.4787], ["O", 0.0657, 0.6905, 0.7366], ["O", 0.6118, 0.0724, 0.6808], ["O", 0.8686, 0.5975, 0.5877], ["O", 0.7439, 0.0843, 0.9633], ["O", 0.2282, 0.5968, 0.6742], ["O", 0.1513, 0.6299, 0.8952], ["O", 0.399, 0.3477, 0.4612], ["O", 0.9178, 0.9032, 0.9832], ["O", 0.1934, 0.701, 0.8274], ["O", 0.4475, 0.8024, 0.6693], ["O", 0.2944, 0.3597, 0.5745], ["Al", 0.3561, 0.4229, 0.8405], ["Al", 0.5009, 0.1027, 0.9069], ["Nb", 0.3141, 0.6335, 0.8805], ["O", 0.651, 0.3064, 0.503], ["Nb", 0.4584, 0.8573, 0.9174], ["Nb", 0.6886, 0.3019, 0.726], ["O", 0.7851, 0.0714, 0.8291], ["O", 0.1676, 0.0571, 0.6458], ["O", 0.6491, 0.167, 0.8931], ["O", 0.8679, 0.8634, 0.9033], ["Al", 0.1466, 0.1331, 0.5072], ["O", 0.8726, 0.9123, 0.47], ["Al", 0.6192, 0.9081, 0.5632], ["O", 0.1139, 0.2864, 0.6352], ["O", 0.0903, 0.5412, 0.4827], ["O", 0.9657, 0.8735, 0.6211], ["Nb", 0.6506, 0.0885, 0.6264]]}, "definitions": "The barrier for holes is the channel's valence edge less the insulator's, and that for electrons is the insulator's conduction edge less the channel's. By our own rule, the glass's valence edge passes over one filled level for every 20 anions, which in oxides usually puts it 0.2 to 0.7 eV under the highest, and with nitrogen can put it further. Its conduction edge passes over up to as many empty levels that are spread over fewer than ten atoms.", "run_times": ["r²SCAN and HSE06 on the channel's crystal in our DFT code (8 atoms): 91 s on 16 vCPUs (AMD EPYC).", "melt, quench and vibrations of the glass with PET-MAD, 6 runs (112 atoms): 2,189 to 4,916 s each on 4 vCPUs (AMD EPYC).", "r²SCAN relaxation of the glass in our DFT code, 6 runs (112 atoms): 214 to 673 s each on 16 vCPUs (AMD EPYC, Intel Xeon).", "levels of the glass in our DFT code, once with HSE06 and twice with dielectric-dependent PBE0, 6 runs (112 atoms): 176 to 560 s each on 16 vCPUs (AMD EPYC, Intel Xeon).", "melt and quench of the insulator on the channel with PET-MAD, 10 runs (257 atoms): 615 to 1,809 s each on 16 vCPUs (AMD EPYC, Intel Xeon).", "r²SCAN relaxation of the stack in our DFT code, 10 runs (257 atoms): 225 to 417 s each on 16 vCPUs (AMD EPYC, Intel Xeon)."]}